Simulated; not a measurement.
{"formula": "Sc2MgRh", "space_group": "Fm-3m", "property": "optical response and colour of a metal", "method": {"name": "r²SCAN", "program": "dft", "known_error": "In our tests on 21 metals, its reflectance near 633 nm missed the measured one by 4 percentage points in the median, but by 19 to 28 in copper, TiN and AuAl₂, and in an earlier test by 38 in VN."}, "notes": ["The spectrum is that of independent particles, without local fields or spin–orbit coupling. The free electrons' damping isn't calculated, but taken as 0.1 eV. The transitions between bands are smeared by 0.1 eV, and their lifetimes, which would smooth peaks and dips, are left out.", "A reflectance is a flat surface's at normal incidence, and the colour is that of its mirror reflection in daylight. They and ε are means over polarisations. The film is free-standing and has that mean ε, and the sunlight is AM1.5G. The sphere is far smaller than the wavelength, and a value for a range is a mean over photon energy. The dip is the lowest clear local minimum from 390 to 750 nm, and its place is only rough.", "The lowest plasmon is taken as the first energy at which ε₁ rises through zero with an ε₂ under 2, or under 5 if that zero is sharp. The strongest peak of energy loss can lie far higher."], "caution": "The crystal's structure or ground state is in some doubt; see the notes after the results.", "values": {"unscreened_plasma_energy_of_free_electrons_eV": 4.05, "lowest_plasmon_eV": 6.78, "interband_onset_eV": null, "reflectance_percent": {"450 nm": 42, "550 nm": 37, "633 nm": 37, "650 nm": 38}, "permittivity_at_633_nm": {"ε1": 3.7, "ε2": 10}, "dip_in_reflectance": {"wavelength_nm": 560, "reflectance_percent": 36}, "interband_ε2": {"0.5 eV": 40, "0.75 eV": 36, "1 eV": 21, "1.25 eV": 16, "1.5 eV": 10, "2 eV": 10, "3 eV": 15, "5 eV": 7.2}, "colour_CIELAB": {"L*": 68, "a*": 1, "b*": -5, "C*": 5}, "sunlight_absorbed_by_an_opaque_piece_percent": 50, "daylight_through_a_10_nm_film_percent": 38, "absorption_of_a_small_sphere_in_water_um2_per_um3": {"400 to 700 nm": 14, "700 to 1350 nm": 9.7}, "mean_interband_ε2_from_800_to_2500_nm": 24}, "structure": {"cell": {"a": 6.715}, "sites": [["Sc", "8c", 0.25, 0.25, 0.25], ["Mg", "4a", 0, 0, 0], ["Rh", "4b", 0.5, 0.5, 0.5]], "relaxed_in": "r²SCAN", "starting_structure": "a calculated one from the Alexandria database"}, "ground_state": {"method": "r²SCAN", "program": "dft", "energy_above_hull_meV_per_atom": 85, "magnetic_order": "none"}, "notes_on_the_results": {"notes": ["The mean ε₁ first rises through zero at 1.57 eV, but with an ε₂ of 11 that is too damped to count as a plasmon. The lowest zero that is sharp, or has little loss, is the plasmon at 6.78 eV.", "Up to 8 eV, the mean ε₂ of the transitions between bands has local peaks of 20 at 3.2 eV and 5.5 at 7.3 eV. It is already over 1 at 0.3 eV, the lowest energy that is looked at, so no onset is given. A clear window, in which it stays under 1 just above the plasmon, is looked for only where the plasmon lies under 5 eV.", "Between 0.5 and 5 eV, a small sphere of it in water absorbs with its most prominent peak at 1.52 eV, where its cross-section for each volume is 14 μm² per μm³ and ε is −1.1 + 11i. By 5 eV that cross-section has risen further, to 73. The sphere's plasmon needs ε₁ near −3.5 and a small ε₂.", "The remaining notes are on the crystal's structure and ground state.", "Another structure of this formula, one from Alexandria in space group P4/mmm, lies 75 meV per atom below the crystal."]}, "run_times": {"this_property": ["r²SCAN single point with independent-particle optics (4 atoms, 9×9×9 k-mesh, 63 bands, k·p interpolation between the k-points): 32 s on 4 vCPUs (Intel Xeon)."]}}